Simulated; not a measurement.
{"formula": "FeS2", "space_group": "Pa-3", "property": "the band gap as a Kohn–Sham gap plus an explicit derivative discontinuity", "method": {"name": "the GLLB-SC potential, starting from the crystal as relaxed in r²SCAN", "program": "GPAW 26.7.0", "run_in": "GLLB-SC", "in_general": "Kuisma and colleagues' potential (2010) models exact exchange, and jumps when an electron is added. It runs self-consistently on the ground state's structure, in any antiferromagnetic order, without spin–orbit coupling. Against measured gaps (Tran and Blaha's list, 2017), at measured cells, ours err by 0.35 eV without bias for 29 common s–p semiconductors. They average 0.8 eV too high for 19 wide-gap insulators, and 0.9 too low for four copper(I) compounds. GPAW gives the levels and the discontinuity, and our own scripts find the band edges. Any check in JDFTx uses pseudopotentials from an atomic solver of our own, since it can't read GPAW's files."}, "structure": {"cell": {"a": 5.403}, "sites": [["Fe", "4a", 0, 0, 0], ["S", "8c", 0.385, 0.385, 0.385]], "relaxed_in": "r²SCAN", "starting_structure": "a measured one from the Crystallography Open Database"}, "values": {"band_gap_in_GLLB-SC_in_eV": 1.94, "excess_of_the_least_direct_gap_over_the_band_gap_in_GLLB-SC_in_eV": 0.1}, "notes_on_the_results": {"notes": ["Band gap in GLLB-SC, by GPAW, on the structure that r²SCAN gave: 1.94 eV, indirect, from a point near k = (0.44, 0, 0) to Γ. The least direct gap is 2.04 eV, at Γ. Here k is in the reciprocal axes of the conventional cell.", "The Kohn–Sham levels lie 1.35 eV apart, and the derivative discontinuity raises the empty ones by 0.58 eV.", "Band gap in r²SCAN itself, by our DFT code in the ground state: 0.91 eV, indirect, from a point near k = (0.45, 0, 0) to Γ."]}, "run_times": {"this_calculation": ["GPAW, GLLB-SC ground state and band-edge search (12 atoms, 108 k-points): 59 s on 16 vCPUs (AMD EPYC)."]}}